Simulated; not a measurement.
{"formula": "EuGe2O5", "space_group": "C2/c", "property": "Bader charges", "method": {"name": "r²SCAN, with Bader's analysis of the density", "program": "our DFT code", "known_error": "In our tests on over 100 crystals, our DFT code's and VASP's mean charges of an element differed by 0.01 e in the median, and by about 0.3 e at most, in perchlorates, where our DFT code's match a calculation with all the electrons."}, "notes": ["Sites are numbered by element in the order of the structure's list, and are given only where an element's atoms differ by 0.05 e or more.", "A Bader charge is not an oxidation state: in a salt it's usually smaller, and in an alloy it also counts how the atoms share the space.", "Our own script averages the atoms' charges, and gives any maximum of the density on a bond between two like atoms of a non-metal or metalloid to those atoms.", "Electrons between the atoms, as in an electride, count as an atom's unless the density has a maximum there.", "The remaining notes are on the crystal's structure and ground state.", "r²SCAN puts Eu's filled 4f levels too high, which narrows the gap of a compound of divalent Eu or closes it, and its volume can be 5% too small.", "Without a U, r²SCAN can turn an insulating oxide or halide with moments into a metal.", "r²SCAN can choose the wrong magnetic order in a metal."], "caution": "The crystal's structure or ground state is in some doubt; see the notes after the results.", "values": {"mean_charges_e": {"Eu": 1.72, "Ge": 2.46, "O": -1.33}, "charges_of_unlike_sites_e": {"Ge1": 2.51, "Ge2": 2.4}, "mean_basin_volumes_Å3": {"Eu": 16.9, "Ge": 7.2, "O": 13.1}}, "structure": {"cell": {"a": 6.699, "b": 9.022, "c": 6.939, "beta": 112.45}, "sites": [["Eu", "4e", 0, 0.3336, 0.25], ["Ge", "4a", 0, 0, 0], ["Ge", "4e", 0, 0.6881, 0.25], ["O", "4e", 0, 0.0646, 0.25], ["O", "8f", 0.1009, 0.1988, 0.6001], ["O", "8f", 0.1946, 0.4317, 0.926]], "relaxed_in": "r²SCAN", "starting_structure": "a guess, made by putting other elements into another crystal's structure, and relaxing or resizing it with learned potentials"}, "ground_state": {"method": "r²SCAN", "program": "our DFT code", "energy_above_hull_meV_per_atom": 20, "magnetic_order": "ferromagnetic", "kind_of_order_is_decided_in_this_method": false}, "notes_on_the_results": {"notes": ["The remaining notes are on the crystal's structure and ground state.", "Going by its formulas, the lowest mixture of competing phases holds more trivalent Eu than the crystal does. r²SCAN binds that ion too weakly, and so puts the crystal too low against that mixture.", "The magnetic order is undecided, since the lowest states are too close to rank with confidence."]}, "run_times": {"this_property": ["Our DFT code, r²SCAN single point with Bader charges (16 atoms, 576 k-points, spin-polarised): 2.0 min on 16 vCPUs (Intel Xeon)."]}}